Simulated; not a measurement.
{"formula": "Sr3LaRh8", "space_group": "R3m", "property": "plasma frequency and Fermi velocity", "method": {"name": "r²SCAN", "program": "The DFT code and BoltzTraP2 26.3.1", "known_error": "In our tests on 28 metals, its plasma frequencies missed the measured ones by 13% in the median and were mostly too high, most of all in the magnets Fe and FeSn, at 1.7 and 2.6 times the measured."}, "notes": ["BoltzTraP2 interpolated the bands from 663 irreducible k-points. The sums over the Fermi surface are at 300 K, without spin–orbit coupling. The plasma frequency is Drude's, unscreened. All electrons are taken to have one mean free path λ, which isn't calculated. Correlations that make electrons heavier are left out."], "structure": {"cell": {"a": 5.438, "c": 26.561}, "sites": [["Sr", "3a", 0, 0, 0], ["Sr", "3a", 0, 0, 0.1241], ["Sr", "3a", 0, 0, 0.4971], ["La", "3a", 0, 0, 0.6234], ["Rh", "3a", 0, 0, 0.3111], ["Rh", "3a", 0, 0, 0.8111], ["Rh", "9b", 0.1661, 0.8339, 0.8953], ["Rh", "9b", 0.1675, 0.8325, 0.3935]], "relaxed_in": "r²SCAN", "starting_structure": "a calculated one from the Alexandria database"}, "values": {"plasma_frequency_eV": 4.12, "rms_fermi_velocity_1e5_m_per_s": 3.43, "resistivity_times_mean_free_path_1e-16_ohm_m2": 11.2, "lowest_plasma_frequency_eV": 3.95, "highest_plasma_frequency_eV": 4.2, "resistivity_times_mean_free_path_along_best_axis_1e-16_ohm_m2": 10.7, "resistivity_times_mean_free_path_along_worst_axis_1e-16_ohm_m2": 12.3}, "ground_state": {"method": "r²SCAN", "program": "dft", "energy_above_hull_meV_per_atom": 2, "magnetic_order": "none"}, "notes_on_the_results": {"notes": ["The plasma frequency is 4.20 eV in the ab plane and 3.95 along c, with a root mean square of 4.12. On their own k-mesh, these sums have 1.04 states per eV and atom at the Fermi level.", "The resistivity times λ is 10.7 × 10⁻¹⁶ Ω m² in the ab plane and 12.3 along c, with a harmonic mean of 11.2."]}, "run_times": {"this_property": ["r²SCAN single point with band energies (12 atoms, 196 k-points, bands at 48 k-points): 34 s on 4 vCPUs (AMD EPYC).", "r²SCAN single point with band energies, 6 runs (12 atoms, 196 k-points): from 19 s (bands at 98 k-points) to 54 s (bands at 320 k-points) on 16 vCPUs (AMD EPYC), summing to 3.9 min.", "BoltzTraP2, band interpolation and Boltzmann transport, 4 runs (12 atoms): from 5 s (12 bands, 48 irreducible k-points) to 11 s (13 bands, 663 irreducible k-points) on 4 vCPUs (Intel Xeon), summing to 30 s.", "Together these used 66 vCPU-minutes."]}}